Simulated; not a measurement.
{"formula": "Ba2PdH6", "space_group": "Cmce", "property": "relaxed structure and formation energy", "method": {"name": "r²SCAN", "program": "dft", "known_error": "On compounds other than oxides and halides in our tests, it missed measured formation enthalpies by 0.06 eV per atom and volumes by 1.6% on average. Its competing phases and elements may have used any of our builds. Put on one zero, their energies agreed within 0.13 meV per atom in nine of ten, but about one magnetic run in fifty ended in another state."}, "notes": ["A learned potential took the relaxation's first steps, and DFT finished it. No distortion of lower symmetry was looked for, except any that an order of spins or orbitals brings, so the crystal may be unstable against one.", "The hull is built from a list of measured and predicted phases of these elements, in the same method. Most of those were relaxed by a learned potential and then loosely by DFT, which in a few left the potential's cell as it was.", "In our tests the cohesive energies of 22 transition metals missed by 0.4 eV per atom on average, and a compound carries its elements' errors in proportion.", "The formation energy leaves out zero-point energy, which matters with so much hydrogen.", "A label such as H1 counts that element's sites, in the structure's order.", "Through its 12 H, Ba shares faces with 5 Ba, edges with 4 Ba and 4 Pd, and corners with 8 Ba. Through its 4 H, Pd shares edges with 8 Ba.", "The formation energy is relative to bcc Ba, fcc Pd (ferromagnetic in r²SCAN, unlike the real metal; the moments lower that metal by about 10 meV per Pd atom) and H₂ molecules.", "Our list of phases has no other structure of this formula, so none was compared.", "The gap in r²SCAN is typically 20 to 30% too narrow, by our tests."], "structure": {"cell": {"a": 14.698, "b": 5.941, "c": 5.941}, "sites": [["Ba", "8d", 0.3573, 0, 0], ["Pd", "4a", 0, 0, 0], ["H", "8d", 0.1127, 0, 0], ["H", "8e", 0.25, 0.2497, 0.25], ["H", "8f", 0, 0.199, 0.801]], "relaxed_in": "r²SCAN", "before_relaxation": {"source": "a guess, made by putting other elements into another crystal's structure, and relaxing or resizing it with learned potentials", "space_group": "Cmce", "cell": {"a": 14.502, "b": 5.925, "c": 5.93}, "sites": [["Ba", "8d", 0.3562, 0, 0], ["Pd", "4a", 0, 0, 0], ["H", "8d", 0.1137, 0, 0], ["H", "8e", 0.25, 0.2494, 0.25], ["H", "8f", 0, 0.1973, 0.7968]]}}, "values": {"formation_energy_eV_per_atom": -0.575, "energy_above_hull_meV_per_atom": 0, "cohesive_energy_eV_per_atom": 3.04, "band_gap_eV": 1.81, "gap_is_direct": false, "least_direct_gap_eV": 1.85, "density_g_per_cm3": 4.96, "volume_Å3_per_atom": 14.41, "magnetic_order": "none", "dimensions_of_bonding": 3, "is_polar": false, "nearest_neighbours_Å": {"Pd–H": 1.66, "Ba–H": 2.63}, "neighbours": {"Ba": "12 H (4 at 2.63 and 8 at 3.00 Å) [distorted BaH₁₂ cuboctahedron]", "Pd": "4 H (2 at 1.66 and 2 at 1.67 Å) [PdH₄ square]", "H1": "1 Pd at 1.66 Å and 4 Ba at 3.00 Å", "H2": "4 Ba at 2.63 Å", "H3": "1 Pd at 1.67 Å and 4 Ba at 3.00 Å"}, "shortest_distances_of_other_pairs_Å": {"Ba–Pd": 3.64}, "lowest_mixture_of_other_formulas": [{"formula": "BaPdH3", "space_group": "I4/mcm", "share_of_atoms": 0.556, "formation_energy_eV_per_atom": -0.557, "structure_is_from": "OQMD"}, {"formula": "BaH2", "space_group": "Pnma", "share_of_atoms": 0.333, "formation_energy_eV_per_atom": -0.637, "structure_is_from": "the Materials Project"}, {"formula": "H2", "share_of_atoms": 0.111}], "energy_above_that_mixture_meV_per_atom": -53}, "notes_on_the_results": {"notes": ["The relaxed crystal is itself among the listed phases, one built by analogy with a form of Ba₂PtH₆.", "No moments survive from a start with parallel spins.", "The band gap is indirect, from a point near k = (1, 0.41, 0) to a point near k = (1, 0, 0.45). The least direct gap lies at a point near k = (1, 0, 0.43). Here k is in the reciprocal axes of the conventional cell."]}, "run_times": {"relaxation_and_ground_state": ["The learned potential PET-MAD, first guess at the structure, which DFT may not use (18 atoms): 13 s on 4 vCPUs (Intel Xeon).", "r²SCAN single point, 2 runs (18 atoms): 11 s (36 k-points, spin-polarised) and 11 s (160 k-points) on 4 vCPUs.", "r²SCAN relaxation (18 atoms, 36 k-points, 6 steps): 13 s on 4 vCPUs (Intel Xeon).", "r²SCAN single point with band energies (18 atoms, 36 k-points, bands at 63 k-points): 7 s on 16 vCPUs (AMD EPYC).", "r²SCAN single point with band energies, 3 runs (18 atoms, 36 k-points): from 8 s (bands at 7 k-points) to 19 s (bands at 24 k-points) on 4 vCPUs (Intel Xeon), summing to 43 s.", "Together these used 7.9 vCPU-minutes."]}}